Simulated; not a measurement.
{"formula": "AuSO4", "space_group": "C2/c", "property": "electric field gradients and quadrupole couplings", "method": {"name": "r²SCAN", "program": "our DFT code", "known_error": "These runs use our DFT code's usual PAW data, as the ground state did."}, "notes": ["The gradients are for atoms at rest. Vzz is the tensor's principal value of largest size. A coupling is the size of eQVzz/h, for the isotope's tabulated quadrupole moment Q (Stone, IAEA, INDC(NDS)-0833, 2021). A site's number counts its element's sites in the structure's order.", "Spin–orbit coupling is left out, which can move the gradients at and beside Au. In our tests it moved some heavy elements' by next to nothing, and Bi's in Bi₂Se₃ by over half.", "The gradients are those of the magnetic state, whose order, uneven filling of the orbitals or slight distortion can give a site a gradient or an asymmetry that the structure's symmetry forbids. Where it makes a site's atoms differ, the largest is given. An NQR line leaves out the hyperfine field of that order, which would split it.", "The remaining notes are on the crystal's structure and ground state.", "r²SCAN can choose the wrong magnetic order, or give one to a crystal that really has none."], "caution": "The crystal's structure or ground state is in some doubt; see the notes after the results.", "values": {"sites": {"Au": {"Vzz_1e21_V_per_m2": -7.38, "asymmetry": 0.52, "Vzz_axis": "towards a neighbouring O", "isotope": "197Au", "quadrupole_coupling_size_MHz": 97.6, "highest_NQR_line_MHz": 50.9}, "S": {"Vzz_1e21_V_per_m2": -0.6, "asymmetry": 0.14, "isotope": "33S", "quadrupole_coupling_size_MHz": 1.0, "highest_NQR_line_MHz": 0.504}, "O1": {"Vzz_1e21_V_per_m2": 13.4, "asymmetry": 0.58, "isotope": "17O", "quadrupole_coupling_size_MHz": 8.28, "highest_NQR_line_MHz": 2.35}, "O2": {"Vzz_1e21_V_per_m2": 13.8, "asymmetry": 0.54, "isotope": "17O", "quadrupole_coupling_size_MHz": 8.55, "highest_NQR_line_MHz": 2.44}}}, "structure": {"cell": {"a": 8.063, "b": 5.197, "c": 8.284, "beta": 96.78}, "sites": [["Au", "4c", 0.25, 0.25, 0], ["S", "4e", 0, 0.0833, 0.25], ["O", "8f", 0.013, 0.2443, 0.104], ["O", "8f", 0.1534, 0.0779, 0.7755]], "relaxed_in": "r²SCAN", "starting_structure": "a calculated one from the Alexandria database"}, "ground_state": {"method": "r²SCAN", "program": "our DFT code", "energy_above_hull_meV_per_atom": 68, "magnetic_order": "antiferromagnetic"}, "repeats": [{"of": "a calculation of field gradients", "report": ["Electric field gradients at Au, by VASP in r²SCAN, for the crystal at rest. Vzz is the tensor's principal value of largest size, in 10²¹ V/m², and η its asymmetry. C_Q is the size of eQVzz/h, for ¹⁹⁷Au, which has spin 3/2 and Q = +547 mb. Every atom is held where it was in our DFT code's calculation of the field gradients.", "Au: Vzz = +18.7 at 88° to its shortest bond (to O) and η = 0.69, so ¹⁹⁷Au has C_Q = 247 MHz and its NQR line at 133 MHz.", "Vzz at other sites: S −0.66, O1 +14.0, O2 +14.4.", "Spin–orbit coupling is left out, which can move the gradients at and beside Au.", "The number of sites follows from the structure, which the repeat holds, so it isn't checked.", "In our repeats of about 150 crystals, VASP's gradients of over 10²¹ V/m² at Os to Hg differed in size from those of our DFT code by a median 19%, and were the larger four times in five."]}], "notes_on_the_results": {"notes": ["By Löwdin's projections in our DFT code, Au's d orbitals hold 9.29 electrons, and dxy + dx²−y² − (dxz + dyz)/2 − dz² is +0.26, with z along the axis of Vzz. These counts move charge from anions to cations, so they compare only between sites with like neighbours, and to about 0.03 electron. A positive imbalance makes Vzz more positive, but uneven p orbitals, which aren't counted, often outweigh it.", "The gradient at Au is less sure than the known error says. Those of linear gold(I) were 11 to 38% too small, and those of square-planar gold(III) up to 1.9 mm/s off, most of all where the measured one is near zero.", "The remaining notes are on the crystal's structure and ground state.", "The crystal lies 68 meV per atom above another structure of this formula, a measured one (COD 1510264) in space group Pbca.", "Without a U, the gap in r²SCAN of a compound with moments on an open d shell can be several times too narrow."]}, "run_times": {"this_property": ["Our DFT code, r²SCAN single point with electric field gradients (12 atoms, 256 k-points, spin-polarised): 3.0 min on 4 vCPUs (Intel Xeon).", "Our DFT code, r²SCAN single point (12 atoms, 256 k-points, spin-polarised): 35 s on 16 vCPUs (Intel Xeon).", "Together these used 22 vCPU-minutes."]}}